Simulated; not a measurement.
{"formula": "CaMgGe", "space_group": "Pnma", "property": "point defect", "of": {"defect": "La on Ca's site"}, "method": {"name": "r²SCAN supercell at one k-point, searched from several starting structures in PBEsol, corrected for its size, and set against HSE06's band edges", "program": "VASP 6.6.1, with our DFT code for the band edges and the permittivity, and pydefect 0.10.1 for the correction", "known_error": "Twenty donors' levels were 0.15 eV from measured ones on average, but the seven deeper than 0.1 eV were 0.4 off and the worst 1.4; formation energies were 0.5 eV off for Schottky and Frenkel pairs, nearly all in halides, and a like calculation of neutral oxygen vacancies was 0.8 eV off."}, "notes": ["Charges from +1 to −1 were calculated, in a supercell of 48 atoms whose images lie 11.2 Å apart. There, at one mean-value k-point, away from Γ, VASP relaxed eight defect structures with PBEsol, and then, with r²SCAN, the best at each charge that the defect held. A relaxation stops, often at its first step in the second functional, once it is predicted to gain under 4 meV more in the first or 8 meV in the second, and that gain is counted. One that runs out of steps may have up to 50 meV left. The size correction (after Kumagai and Oba) uses a static permittivity of 24 to 28 by axis, from our DFT code's perturbation theory with r²SCAN. That functional gives this crystal a direct gap of only 0.28 eV, so the permittivity is a rough one, from a coarse k-mesh that avoids the points of high symmetry.", "Only the nearest neighbours are listed, so longer bonds may be left out."], "caution": "Some of these results are doubtful; see the notes after them.", "structure": {"cell": {"a": 7.5, "b": 4.439, "c": 8.33}, "sites": [["Ca", "4c", 0.0197, 0.25, 0.1805], ["Mg", "4c", 0.1428, 0.25, 0.5634], ["Ge", "4c", 0.2691, 0.25, 0.8856]], "relaxed_in": "r²SCAN", "starting_structure": "a calculated one from the Materials Project"}, "values": {"host_band_gap_eV": 0.29, "stable_charges": [1, 0], "further_charges_may_be_stable": true, "transition_levels": [{"charges": "+1/0", "above_valence_band_eV": 0.28, "below_conduction_band_eV": 0.01, "kind": "shallow donor"}], "formation_energy_with_fermi_level_at_valence_band_top_eV": {"+1": 0.05, "0": 0.33}, "formation_energy_with_fermi_level_in_mid_gap_eV": 0.2, "growth_for_these_energies": {"favours_the_defect": "most", "chemical_potentials_from_elements_at_0_K_eV": {"La": -0.78, "Ca": -0.62}, "in_equilibrium_with": ["solid La₂Mg₁₇ from the Materials Project", "solid La₄Mg₇Ge₆", "solid La₂MgGe₂ (structure by analogy)"]}}, "ground_state": {"method": "r²SCAN", "program": "our DFT code", "energy_above_hull_meV_per_atom": 0, "magnetic_order": "none"}, "notes_on_the_results": {"notes": ["Aligned by the mean electrostatic potential, HSE06's valence-band top lies 0.08 eV below r²SCAN's, and its conduction-band bottom 0.02 eV above r²SCAN's, whose gap is 0.19 eV with the supercell's settings. Unless it is said below, a deep level stays put while those edges move, so its depth changes by that edge's shift.", "The level (+1/0) is shallow: no deeper state of its electron was found by a search that began in PBEsol, and a hydrogen-like model with a calculated band mass of 0.6 free-electron masses binds it by roughly 0.012 eV.", "At a charge of +1, it has 5 Ge at 3.07 to 3.20 Å, 6 Mg at 3.34 to 3.56 Å and 2 Ca at 3.77 to 3.81 Å, where Ca had 5 Ge at 3.09 to 3.22 Å, 6 Mg at 3.31 to 3.50 Å and 2 Ca at 3.75 Å.", "Where La has a partly filled d or f shell, its levels are less sure, since r²SCAN misplaces such a shell. At a charge of −1 the extra electrons spread widely from each of the search's usual starting structures that settled in PBEsol, whose conduction band lies too low. So four distorted starting structures were relaxed again at a k-point where that band lies 0.24 eV higher. None gave a settled structure with those electrons localised in the gap. A DX centre isn't ruled out.", "The remaining notes are on the crystal's structure and ground state.", "Learned potentials relaxed some other structures of this formula and put them higher, and DFT didn't calculate them, so one may still be lower.", "In r²SCAN, a gap as narrow as this crystal's is often half the real one, or less."]}, "run_times": {"this_property": ["Our DFT code, r²SCAN single point (12 atoms, 45 k-points): 7 s on 4 vCPUs (AMD EPYC).", "Our DFT code, HSE06 single point with band energies, 2 runs (12 atoms, 54 k-points, bands at 4 k-points): 96 s to 2.0 min each on 16 vCPUs (AMD EPYC).", "Our DFT code, r²SCAN single point with band energies (12 atoms, 72 k-points, bands at 4 k-points): 12 s on 4 vCPUs (AMD EPYC).", "Our DFT code, r²SCAN DFPT permittivity and Born charges with their ground state (12 atoms, 45 k-points): 3.3 min on 16 vCPUs (AMD EPYC).", "Our DFT code, r²SCAN DFPT Γ-point phonons with their ground state (12 atoms, 45 k-points): 9.2 min on 16 vCPUs (AMD EPYC).", "pydefect, finite-size charge corrections, 7 runs: 1 to 3 s each on 4 vCPUs (Intel Xeon), summing to 14 s.", "Its runs, timed or not, include those on the perfect crystal, and any on an element, but not those behind its hull of competing phases."]}}